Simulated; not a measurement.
{"formula": "C2H8I2N4S2", "space_group": "C2/c", "property": "relaxed structure and formation energy", "method": {"name": "r²SCAN+rVV10", "program": "dft", "known_error": "On molecular and organic crystals with hydrogen in our tests, none with a Hubbard U, it put 14 formation energies 0.1 eV per atom below their measured enthalpies, and made volumes 5% too small, on average. Its competing phases and elements may have used any of our builds. Put on one zero, their energies agreed within 0.13 meV per atom in nine of ten, but about one magnetic run in fifty ended in another state."}, "notes": ["The values with spin–orbit coupling rest on a further run, with no atom moved. All the others leave it out.", "The hull is built from a list of measured and predicted phases of these elements, in the same method. Most of those were relaxed by a learned potential and then loosely by DFT, which in a few left the potential's cell as it was.", "The formation energy leaves out zero-point energy, which matters with so much hydrogen, and in our tests those of compounds rich in N–H bonds lay 0.06 to 0.19 eV per atom below their measured enthalpies.", "The cohesive energy is relative to free atoms, and not to free molecules.", "An organic compound can lie far above the hull and still keep, since its bonds change only over high barriers.", "The groups are judged by their atoms' distances, and leave out bonds to metals.", "A label such as H1 counts that element's sites, in the structure's order.", "The formation energy is relative to graphite, H₂ molecules, N₂ molecules, orthorhombic S₈ and solid I₂.", "In a crystal of molecules, the gap in r²SCAN+rVV10 was typically 35 to 45% narrower than by G₀W₀ in our tests."], "caution": "Some of these results are doubtful; see the notes after them.", "structure": {"cell": {"a": 21.736, "b": 5.201, "c": 9.669, "beta": 113.52}, "sites": [["C", "8f", 0.129, 0.0688, 0.6439], ["H", "8f", 0.053, -0.0281, 0.9359], ["H", "8f", 0.059, 0.2134, 0.0665], ["H", "8f", 0.1193, 0.3867, 0.5148], ["H", "8f", 0.1872, 0.39, 0.69], ["N", "8f", 0.0775, 0.051, 0.0397], ["N", "8f", 0.1471, 0.2982, 0.614], ["S", "8f", 0.1713, 0.0938, 0.3107], ["I", "4c", 0.25, 0.25, 0], ["I", "4e", 0, 0.463, 0.25]], "relaxed_in": "r²SCAN+rVV10", "before_relaxation": {"source": "a measured one from the Crystallography Open Database", "space_group": "C2/c", "cell": {"a": 22.27, "b": 5.29, "c": 9.808, "beta": 115.31}, "sites": [["C", "8f", 0.1298, 0.0645, 0.642], ["H", "8f", 0.0542, 0.014, 0.9623], ["H", "8f", 0.0638, 0.207, 0.0603], ["H", "8f", 0.1171, 0.399, 0.5343], ["H", "8f", 0.1795, 0.374, 0.6598], ["N", "8f", 0.0789, 0.0511, 0.041], ["N", "8f", 0.1465, 0.2892, 0.6117], ["S", "8f", 0.1744, 0.092, 0.3094], ["I", "4c", 0.25, 0.25, 0], ["I", "4e", 0, 0.4584, 0.25]]}}, "values": {"formation_energy_eV_per_atom": -0.25, "energy_above_hull_meV_per_atom": 88, "cohesive_energy_eV_per_atom": 3.71, "band_gap_eV": 2.47, "gap_is_direct": false, "least_direct_gap_eV": 2.53, "density_g_per_cm3": 2.69, "volume_Å3_per_atom": 13.92, "magnetic_order": "none", "formation_energy_with_spin_orbit_eV_per_atom": -0.248, "band_gap_with_spin_orbit_eV": 2.39, "least_direct_gap_with_spin_orbit_eV": 2.46, "covalent_groups_of_non_metals_per_formula_unit": {"C2H8IN4S2": 1}, "dimensions_of_bonding": 0, "is_polar": false, "nearest_neighbours_Å": {"H–N": 1.01, "C–N": 1.32, "C–S": 1.73, "S–I": 2.64, "H–I": 2.83}, "neighbours": {"C": "2 N at 1.32 Å (119° apart) and 1 S at 1.73 Å", "H1, H2, H3 and H4": "1 N at 1.01 to 1.02 Å, facing 1 I at 2.83 to 2.88 Å (N–H···I 124 to 153°)", "N1 and N2": "2 H at 1.01 to 1.02 Å (119° apart) and 1 C at 1.32 Å", "S": "1 C at 1.73 Å and 1 I at 2.64 Å (C–S–I 106°)", "I1": "2 S at 2.64 Å (180° apart)", "I2": "6 H (2 at 2.83, 2 at 2.85 and 2 at 2.88 Å)"}, "lowest_mixture_of_other_formulas": [{"formula": "NH4I", "space_group": "P4/nmm", "share_of_atoms": 0.667, "formation_energy_eV_per_atom": -0.499, "structure_is_from": "the Materials Project"}, {"formula": "N2", "space_group": "P4_2/mnm", "share_of_atoms": 0.111, "formation_energy_eV_per_atom": -0.047, "structure_is_from": "the Materials Project"}, {"formula": "C", "share_of_atoms": 0.111}, {"formula": "S", "share_of_atoms": 0.111}], "energy_above_that_mixture_meV_per_atom": 88}, "measured": ["Measured at an unlisted temperature: a = 22.270 Å, b = 5.290 Å, c = 9.808 Å and β = 115.31° (Lin and Hope, Acta Crystallographica B 28, 643, 1972; COD 2107042). The relaxed volume is 4.0% smaller. In the measured cell, the relaxed fractional coordinates put every atom but H within 0.08 Å of its measured place, and every H within 0.34 Å. A measured place of H is often rough, above all where it was found with X-rays, which hardly see H and put it too near the atom that it is bonded to.", "Measured: volume 14.51 Å³/atom (diffraction)."], "notes_on_the_results": {"notes": ["DFT reaches this structure both by itself and after a learned potential has taken the relaxation's first steps. No distortion of lower symmetry was looked for, except any that an order of spins or orbitals brings, so the crystal may be unstable against one.", "The strongest bonds, judged by their lengths, form separate C₂H₈N₄S₂I groups and single I atoms, and the shortest contact between those is H–H at 2.61 Å. That joins two of one kind of part, and not parts of different kinds. Between atoms other than H it is N–N at 3.19 Å.", "Learned potentials relaxed some other structures of this formula and put them higher, and DFT didn't calculate them, so one may still be lower.", "The relaxed crystal is itself among the listed phases, one from the Materials Project, and the Materials Project or the COD lists a sample in its space group.", "No moments survive from a start with parallel spins.", "The band gap is indirect, from Γ to the zone-boundary point k = (1, 0, 0). The least direct gap lies at the zone-boundary point k = (1, 0, 0). Here k is in the reciprocal axes of the conventional cell."]}, "run_times": {"relaxation_and_ground_state": ["The learned potential PET-MAD, first guess at the structure, which DFT may not use (36 atoms): 15 s on 4 vCPUs (Intel Xeon).", "r²SCAN+rVV10 single point, 2 runs (36 atoms, 20 k-points, spin-polarised): 6 to 15 s each on 16 vCPUs.", "r²SCAN+rVV10 single point (36 atoms, 15 k-points): 9 s on 4 vCPUs (Intel Xeon).", "r²SCAN+rVV10 relaxation, 4 runs (36 atoms): from 10 s (15 k-points, 5 steps) to 27 s (20 k-points, 11 steps) on 16 vCPUs (Intel Xeon), summing to 65 s.", "r²SCAN+rVV10 single point with band energies, 2 runs (36 atoms, 24 k-points): 5 s (bands at 21 k-points) and 22 s (bands at 74 k-points) on 16 vCPUs.", "r²SCAN+rVV10+SOC single point with band energies (36 atoms, 15 k-points, bands at 12 k-points): 25 s on 16 vCPUs (Intel Xeon).", "Together these used 38 vCPU-minutes."]}}